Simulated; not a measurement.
{"formula": "Ni6Ir2Si", "space_group": "C2/m", "property": "magnetic ground state among collinear orders", "method": {"name": "r²SCAN", "program": "dft", "known_error": "On metals of V to Ni other than oxides and halides in our tests, it told rightly whether a magnet has a net moment or is an antiferromagnet in 82 of 96, made strong magnets' net moments 14% too large on average, and gave moments to 13 of 22 that have no magnetic order. Its competing phases and elements may have used any of our builds. Put on one zero, their energies agreed within 0.13 meV per atom in nine of ten, but about one magnetic run in fifty ended in another state."}, "notes": ["The moments are spins alone, and a site's is that within a sphere whose radius is about 0.4 of its atom's shortest bond.", "A label such as Ni1 counts that element's sites, in the structure's order.", "The values with spin–orbit coupling rest on a further run, with no atom moved and the spins started along c. All the others leave it out.", "Moments that are too large can reverse the polarisation's sign, as they do in iron.", "In our tests r²SCAN made most magnetic metals' net moments too large, a few by over half. A weak moment can be several times too large, and even a large one may not be real."], "caution": "Some of these results are doubtful; see the notes after them.", "values": {"magnetic_order": "ferromagnetic", "kind_of_order_is_decided_in_this_method": true, "net_moment_μB_per_formula_unit": 4.13, "magnetisation_T": 0.46, "site_moments_μB": {"Ni1": 0.62, "Ni2": 0.63, "Ni3": 0.69, "Ir": 0.3}, "spin_polarisation_at_fermi_level_percent": -43, "with_spin_orbit": {"sizes_of_spin_moments_μB": {"Ni": 0.63, "Ir": 0.29}, "net_spin_moment_μB_per_formula_unit": 4.0}, "without_it_on_the_same_k_points": {"sizes_of_spin_moments_μB": {"Ni": 0.65, "Ir": 0.3}, "net_spin_moment_μB_per_formula_unit": 4.12}, "list_of_orders": [{"order": "parallel spins", "energy_meV_per_magnetic_atom": 0}, {"order": "spins opposed in none of the Ni1–Ni3 pairs at 2.45 Å, none of the Ni3–Ni3 pairs at 2.48 Å, half of the Ni2–Ni2 pairs at 2.51 Å and half of the Ni1–Ni1 pairs at 2.62 Å (0.3 μB on only half of the Ir)", "energy_meV_per_magnetic_atom": 12.7}, {"order": "spins opposed in none of the Ni1–Ni3 pairs at 2.45 Å, none of the Ni3–Ni3 pairs at 2.48 Å, none of the Ni2–Ni2 pairs at 2.51 Å and all of the Ni1–Ni1 pairs at 2.62 Å (0.5 μB on Ni and 0.1 μB on Ir)", "energy_meV_per_magnetic_atom": 24}, {"order": "spins opposed in all of the Ni1–Ni3 pairs at 2.45 Å, all of the Ni3–Ni3 pairs at 2.48 Å, all of the Ni2–Ni2 pairs at 2.51 Å and none of the Ni1–Ni1 pairs at 2.62 Å (0.4 μB on Ni and 0.1 μB on Ir)", "energy_meV_per_magnetic_atom": 27}]}, "structure": {"cell": {"a": 11.071, "b": 3.572, "c": 5.566, "beta": 109.64}, "sites": [["Ni", "4i", 0.1144, 0, 0.6744], ["Ni", "4i", 0.2235, 0, 0.3319], ["Ni", "4i", 0.3277, 0, 0.0014], ["Ir", "4i", 0.4446, 0, 0.6798], ["Si", "2a", 0, 0, 0]], "relaxed_in": "r²SCAN", "starting_structure": "a calculated one from the Alexandria database"}, "ground_state": {"method": "r²SCAN", "program": "dft", "energy_above_hull_meV_per_atom": 65}, "notes_on_the_results": {"notes": ["By their coarse meshes of k-points, the list's energies can be several meV off.", "The polarisation is averaged over about 0.1 eV, and is negative since it favours the minority spin.", "This is the lowest state found from 41 collinear starts. The list's distances and energies, per Ni, are from rougher runs with fewer k-points, on the structure relaxed from parallel spins. With the two compared states relaxed and with the full k-points, the best other state lies 12.0 meV per Ni higher. The list leaves out further states, from +26 up."]}}